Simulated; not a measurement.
{"formula": "Ba2MnIrO6", "space_group": "Fm-3m", "property": "dielectric response", "method": {"name": "PBEsol+U (U = 2.5 eV on Ir and 3.9 eV on Mn) perturbation theory, at 0 K", "program": "dft", "known_error": "In our tests of PBEsol on magnetic insulators, nearly all with a U, the electronic permittivity was typically 17% above the measured one (17 crystals, whose mean errors ran from 5 to 40%), and the static one typically 15% off, mostly too high, and at worst by about 43% (19, many measured at room temperature), but no tested crystal had a moment on a 4d or 5d metal."}, "notes": ["The values leave out spin–orbit coupling.", "The remaining notes are on the crystal's structure and ground state.", "With spin–orbit coupling a gap in r²SCAN+U is usually too narrow, so it needn't be nearer the real one than the gap without.", "The magnetic orders were compared without spin–orbit coupling, which is strong on Ir, and can change which is lowest.", "r²SCAN+U can choose the wrong magnetic order, or give one to a crystal that really has none."], "caution": "The crystal's structure or ground state is in some doubt; see the notes after the results.", "values": {"static_permittivity": null, "electronic_permittivity": null, "ionic_permittivity": null, "refractive_index": null, "principal_refractive_indices": null, "birefringence": null, "reflectance_below_the_gap": null, "electronic_polarisability_Å3_per_formula_unit": null, "static_permittivity_tensor": null, "electronic_permittivity_tensor": null, "born_charges_e": null, "infrared_active_frequencies_cm-1": null, "permittivity_that_each_adds": null, "other_optical_frequencies_cm-1": null, "highest_polar_longitudinal_frequency_cm-1": null}, "structure": {"cell": {"a": 8.161}, "sites": [["Ba", "8c", 0.25, 0.25, 0.25], ["Mn", "4a", 0, 0, 0], ["Ir", "4b", 0.5, 0.5, 0.5], ["O", "24e", 0.2622, 0, 0]], "relaxed_in": "r²SCAN+U (U = 1.7 eV on Mn)", "starting_structure": "a calculated one from the Alexandria database"}, "ground_state": {"method": "r²SCAN+U", "program": "dft", "energy_above_hull_meV_per_atom": 21, "magnetic_order": "ferrimagnetic"}, "notes_on_the_results": {"notes": ["No permittivity is given. In r²SCAN+U the gap is under 0.3 eV, so the crystal was relaxed again in PBEsol+U, with a U of 2.5 eV on Ir and 3.9 eV on Mn. These results are for that crystal, and the structure that is given is the one from which it began. The new cell is 1.4% smaller, and its gap on the k-mesh is 0.07 eV. In PBEsol+U the crystal has no gap, so it screens a steady field completely.", "The remaining notes are on the crystal's structure and ground state.", "The crystal has moments on Ir, which has no U, and in our tests on such compounds so narrow a gap in r²SCAN+U was typically a seventh of HSE06's."]}, "run_times": {"this_property": ["PBEsol+U single point, 14 runs (10 atoms, spin-polarised): from 5 s (4×4×4 k-mesh, light settings) to 18 s (4×4×4 k-mesh) on 4 vCPUs (AMD EPYC), summing to 2.1 min.", "PBEsol+U search for the lowest filling of the orbitals, 2 runs (10 atoms, 16 k-points, spin-polarised, light settings): 3 to 4 s each on 4 vCPUs (AMD EPYC).", "PBEsol+U relaxation (10 atoms, 5×5×5 k-mesh, spin-polarised, 5 steps): 12 s on 4 vCPUs (AMD EPYC).", "PBEsol+U single point with band energies, 2 runs (10 atoms, 9×9×9 k-mesh, spin-polarised): 10 s (bands at 6 k-points) and 22 s (bands at 75 k-points) on 4 vCPUs (AMD EPYC).", "PBEsol+U single point with band energies (10 atoms, 9×9×9 k-mesh, bands at 202 k-points, spin-polarised): 11 s on 16 vCPUs (AMD EPYC).", "Together these used 15 vCPU-minutes."]}}